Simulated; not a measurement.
{"formula": "Ag5Al", "space_group": "P2/m", "property": "optical response and colour of a metal", "method": {"name": "r²SCAN", "program": "dft", "known_error": "In our tests on 21 metals, its reflectance near 633 nm missed the measured one by 4 percentage points in the median, but by 19 to 28 in copper, TiN and AuAl₂, and in an earlier test by 38 in VN."}, "notes": ["The spectrum is that of independent particles, without local fields or spin–orbit coupling. The free electrons' damping isn't calculated, but taken as 0.1 eV. The transitions between bands are smeared by 0.1 eV, and their lifetimes, which would smooth peaks and dips, are left out.", "A reflectance is a flat surface's at normal incidence, and the colour is that of its mirror reflection in daylight. They and ε are means over polarisations. The film is free-standing and has that mean ε, and the sunlight is AM1.5G. The sphere is far smaller than the wavelength, and a value for a range is a mean over photon energy.", "r²SCAN puts the filled d bands of Ag too high, so any transitions from them begin too low, in a true metal by some tenths of an eV.", "The lowest plasmon is taken as the first energy at which ε₁ rises through zero with an ε₂ under 2, or under 5 if that zero is sharp."], "values": {"unscreened_plasma_energy_of_free_electrons_eV": 7.51, "least_unscreened_plasma_energy_over_polarisations_eV": 7.12, "polarisation_of_plasmon_and_onset": "none, as they are those of the mean ε", "lowest_plasmon_eV": null, "interband_onset_eV": null, "reflectance_percent": {"450 nm": 68, "550 nm": 77, "633 nm": 84, "650 nm": 85}, "permittivity_at_633_nm": {"ε1": -18, "ε2": 8.1}, "interband_ε2": {"0.5 eV": 56, "0.75 eV": 50, "1 eV": 34, "1.25 eV": 22, "1.5 eV": 16, "2 eV": 7.0, "3 eV": 5.0, "5 eV": 3.6}, "plasmonic_quality_−ε1/ε2_at_633_nm": 2.3, "colour_CIELAB": {"L*": 90, "a*": 3, "b*": 7, "C*": 8}, "sunlight_absorbed_by_an_opaque_piece_percent": 19, "daylight_through_a_10_nm_film_percent": 38, "width_of_hyperbolic_range_eV": 0.0, "absorption_of_a_small_sphere_in_water_um2_per_um3": {"400 to 700 nm": 22, "700 to 1350 nm": 1.9}, "mean_interband_ε2_from_800_to_2500_nm": 34}, "structure": {"cell": {"a": 4.93, "b": 2.924, "c": 7.048, "beta": 92.72}, "sites": [["Ag", "1a", 0, 0, 0], ["Ag", "2m", 0.339, 0, 0.6796], ["Ag", "2n", 0.1692, 0.5, 0.3392], ["Al", "1e", 0.5, 0.5, 0]], "relaxed_in": "r²SCAN", "starting_structure": "a calculated one from the Alexandria database"}, "ground_state": {"method": "r²SCAN", "program": "dft", "energy_above_hull_meV_per_atom": 34, "magnetic_order": "none"}, "notes_on_the_results": {"notes": ["The free electrons' plasma energy is 7.51 eV (7.9 nearly perpendicular to the ab plane, 7.5 along b and 7.1 at 5° from a). The mean ε₁ first rises through zero at 7.68 eV, but with an ε₂ of 2.3 that is too damped to count as a plasmon. With such a loss a zero counts only if its width is under a fifth of its energy, and this one's width is more than that energy. The mean ε has no plasmon up to 22 eV.", "The mean ε₂ of the transitions between bands is already over 1 at 0.3 eV, the lowest energy that is looked at, so no onset is given.", "At 633 nm, depending on the polarisation, the reflectance runs from 81 to 87%, a contrast of 6 points.", "The absorption of a small sphere of it in water has no strong, clear peak between 0.5 and 5 eV, but rises to 118 μm² per μm³ by 5 eV. The sphere's plasmon needs ε₁ near −3.5 and a small ε₂.", "From 6.99 eV to 7.96 eV, ε₁ is negative for one polarisation and positive for another. But to count as hyperbolic it has to be larger in size than ε₂ in both, and no such range is 0.05 eV wide. Within that stretch it comes nearest at 7.54 eV, where ε is −0.13 + 2.3i perpendicular to the bc plane and 0.14 + 2.4i along b."]}, "run_times": {"this_property": ["r²SCAN single point with independent-particle optics (6 atoms, 576 k-points, 82 bands, k·p interpolation between the k-points): 1.7 min on 4 vCPUs (Intel Xeon)."]}}